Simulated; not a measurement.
{"formula": "NaYSiO4", "space_group": "Pnma", "property": "relaxed structure and formation energy", "method": {"name": "r²SCAN", "program": "dft", "known_error": "On oxides and halides in our tests, it missed measured formation enthalpies by 0.07 eV per atom and volumes by 1% on average. Its competing phases and elements may have used any of our builds. Put on one zero, their energies agreed within 0.13 meV per atom in nine of ten, but about one magnetic run in fifty ended in another state."}, "notes": ["A learned potential took the relaxation's first steps, and DFT finished it. No distortion of lower symmetry was looked for, except any that an order of spins or orbitals brings, so the crystal may be unstable against one.", "The hull is built from a list of measured and predicted phases of these elements, in the same method. Most of those were relaxed by a learned potential and then loosely by DFT, which in a few left the potential's cell as it was.", "In our tests the cohesive energies of 22 transition metals missed by 0.4 eV per atom on average, and a compound carries its elements' errors in proportion.", "A label such as O1 counts that element's sites, in the structure's order.", "The formation energy is relative to bcc Na, hcp Y (ferromagnetic in r²SCAN, unlike the real metal; the moments lower that metal by about 40 meV per Y atom), diamond Si and O₂ molecules.", "The gap in r²SCAN is typically 20 to 30% too narrow, by our tests."], "structure": {"cell": {"a": 11.157, "b": 6.413, "c": 5.125}, "sites": [["Na", "4a", 0, 0, 0], ["Y", "4c", 0.2197, 0.25, 0.499], ["Si", "4c", 0.401, 0.25, 0.9367], ["O", "4c", 0.038, 0.25, 0.6698], ["O", "4c", 0.388, 0.25, 0.2498], ["O", "8d", 0.1704, 0.552, 0.2971]], "relaxed_in": "r²SCAN", "before_relaxation": {"source": "a measured one from the Crystallography Open Database", "space_group": "Pna2_1", "cell": {"a": 11.135, "b": 5.128, "c": 6.393}, "sites": [["Na", "4a", 0.002, 0.001, 0], ["Y", "4a", 0.2197, 0.4997, 0.253], ["Si", "4a", 0.0996, 0.4373, 0.747], ["O", "4a", 0.038, 0.67, 0.258], ["O", "4a", 0.113, 0.751, 0.736], ["O", "4a", 0.166, 0.294, 0.543], ["O", "4a", 0.176, 0.299, 0.94]]}}, "values": {"formation_energy_eV_per_atom": -3.218, "energy_above_hull_meV_per_atom": 0, "cohesive_energy_eV_per_atom": 6.25, "band_gap_eV": 4.98, "gap_is_direct": false, "least_direct_gap_eV": 5.14, "density_g_per_cm3": 3.7, "volume_Å3_per_atom": 13.1, "magnetic_order": "none", "dimensions_of_bonding": 3, "is_polar": false, "nearest_neighbours_Å": {"Si–O": 1.61, "Y–O": 2.21, "Na–O": 2.37}, "neighbours": {"Na": "6 O (2 at 2.37, 2 at 2.40 and 2 at 2.46 Å)", "Y": "6 O at 2.21 to 2.33 Å", "Si": "4 O (1 at 1.61, 1 at 1.62 and 2 at 1.66 Å) [SiO₄ tetrahedron, angles 100 to 115°]", "O1": "1 Si at 1.62 Å, 1 Y at 2.21 Å and 2 Na at 2.37 Å", "O2": "1 Si at 1.61 Å, 1 Y at 2.27 Å and 2 Na at 2.40 Å", "O3": "1 Si at 1.66 Å, 2 Y at 2.26 and 2.33 Å and 1 Na at 2.46 Å"}, "shortest_distances_of_other_pairs_Å": {"Na–Si": 2.97, "Y–Si": 3.02, "Na–Na": 3.21, "Na–Y": 3.51, "Si–Si": 3.95}, "lowest_mixture_of_other_formulas": [{"formula": "Na3YSi2O7", "space_group": "P6_3", "share_of_atoms": 0.619, "formation_energy_eV_per_atom": -2.899, "structure_is_from": "the Materials Project"}, {"formula": "Y2SiO5", "space_group": "C2/c", "share_of_atoms": 0.381, "formation_energy_eV_per_atom": -3.656, "structure_is_from": "the Materials Project"}], "energy_above_that_mixture_meV_per_atom": -30}, "measured": ["Measured at an unlisted temperature, in space group Pna2_1: a = 11.135 Å, b = 5.128 Å and c = 6.393 Å (Doklady Akademii Nauk SSSR 248, 1108, 1979; COD 1530408). The relaxed volume is 0.5% larger. The relaxed crystal is more symmetric than the measured one: its cell's shape differs by strains of up to 0.2%, and its atoms are displaced by up to 0.07 Å.", "Measured on NaYSiO4 (Pna21): volume 13.04 Å³/atom (diffraction)."], "notes_on_the_results": {"notes": ["The crystal's relaxation began in space group Pna2_1 with 28 atoms in the primitive cell, and ended within 0.03 Å of the higher symmetry of space group Pnma.", "Through its 6 O, Na shares edges with 2 Na, 2 Y and 2 Si, and corners with 4 Y and 2 Si. Through its 6 O, Y shares edges with 2 Na and 1 Si, and corners with 4 Na, 4 Y (Y–O–Y 130°) and 4 Si. Through its 4 O, Si shares edges with 2 Na and 1 Y, and corners with 2 Na and 4 Y.", "Learned potentials relaxed some other structures of this formula and put them higher, and DFT didn't calculate them, so one may still be lower. The nearest is in space group I4/m, and is estimated to lie about 35 meV per atom higher.", "The relaxed crystal is itself among the listed phases, one from the Materials Project, and the Materials Project or the COD lists a sample in its space group.", "No moments survive from a start with parallel spins.", "The band gap is indirect, from the zone-boundary point k = (0.5, 0, 0.5) to Γ. The least direct gap lies at Γ. Here k is in the reciprocal axes of the conventional cell."]}, "run_times": {"relaxation_and_ground_state": ["The learned potential PET-MAD, first guess at the structure, which DFT may not use (28 atoms): 14 s on 4 vCPUs (Intel Xeon).", "r²SCAN single point (28 atoms, 24 k-points, spin-polarised): 32 s on 4 vCPUs (AMD EPYC).", "r²SCAN relaxation, 2 runs (28 atoms): 13 s (24 k-points, 7 steps) and 16 s (108 k-points, 2 steps) on 16 vCPUs (AMD EPYC).", "r²SCAN single point with band energies (28 atoms, 24 k-points, bands at 55 k-points): 18 s on 16 vCPUs (AMD EPYC).", "r²SCAN single point with band energies (28 atoms, 24 k-points, bands at 15 k-points): 34 s on 4 vCPUs (AMD EPYC).", "Together these used 18 vCPU-minutes."]}}